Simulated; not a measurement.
{"formula": "MgSiO3", "space_group": "C2/c", "property": "point defect", "of": {"defect": "Si on Mg's site", "site": ["Mg", "4e", 0, 0.0958, 0.25]}, "method": {"name": "r²SCAN supercell at one k-point, searched from several starting structures in PBEsol, relaxed in VASP, given its energies by single points in our DFT code, corrected for its size, and set against HSE06's band edges", "program": "VASP 6.6.1 for the supercells' structures, with our DFT code for their energies, our DFT code for the band edges and the permittivity, and pydefect 0.10.1 for the correction", "known_error": "This sort of defect wasn't checked systematically, but donors' levels deeper than 0.1 eV were 0.4 eV from measured ones on average, and anion vacancies' 0.6 eV; formation energies were 0.5 eV off for Schottky and Frenkel pairs, nearly all in halides, and a like calculation of neutral oxygen vacancies was 0.8 eV off. All those tests but the oxygen vacancies' had VASP's energies for the supercells, and not our DFT code's. The cells weren't relaxed again in our DFT code, which would usually change the energies only slightly. A capture's relaxation and emission peak are more sensitive to that."}, "notes": ["Charges from +2 to 0 were calculated, in a supercell of 80 atoms whose images lie 9.6 Å apart. There, at one mean-value k-point, away from Γ, VASP relaxed twelve defect structures with PBEsol, and then, with r²SCAN, the best at each charge that the defect held. A relaxation stops, often at its first step in the second functional, once it is predicted to gain under 4 meV more in the first or 8 meV in the second, and that gain is counted. One that runs out of steps may have up to 50 meV left. The size correction (after Kumagai and Oba) uses a static permittivity of 6.1 to 8.3 by axis. Of two sites it is on the one that is lowest at a charge of +2, by 1.08 eV in PBEsol. Its other charges were started only there, and on another site its levels may differ.", "The remaining notes are on the crystal's structure and ground state.", "A real form can lie above another if it is made at high pressure or temperature. DFT can also misrank two forms, as r²SCAN puts rutile above anatase, and hcp Co above bcc.", "The gap in r²SCAN is typically 20 to 30% too narrow, by our tests."], "caution": "Some of these results are doubtful; see the notes after them.", "structure": {"cell": {"a": 9.39, "b": 8.818, "c": 4.993, "beta": 102.45}, "sites": [["Mg", "4e", 0, 0.0958, 0.25], ["Mg", "4e", 0, 0.7286, 0.25], ["Si", "8f", 0.2017, 0.4095, 0.2853], ["O", "8f", 0.1211, 0.2656, 0.1322], ["O", "8f", 0.1218, 0.0916, 0.6408], ["O", "8f", 0.1469, 0.4419, 0.5785]], "relaxed_in": "r²SCAN", "starting_structure": "a calculated one from the Materials Project"}, "values": {"host_band_gap_eV": 6.64, "stable_charges": [2, 0], "further_charges_may_be_stable": true, "transition_levels": [{"charges": "+2/0", "above_valence_band_eV": 4.84, "below_conduction_band_eV": 1.8}], "formation_energy_with_fermi_level_at_valence_band_top_eV": {"+2": -5.27, "+1": -0.34, "0": 4.41}, "formation_energy_with_fermi_level_in_mid_gap_eV": 1.37, "growth_for_these_energies": {"favours_the_defect": "most", "chemical_potentials_from_elements_at_0_K_eV": {"Si": 0.0, "Mg": -1.71}, "in_equilibrium_with": ["elemental Si", "solid SiO₂ from the Materials Project", "solid Mg₂SiO₄ from the Materials Project"]}, "opposite_growth": {"chemical_potentials_from_elements_at_0_K_eV": {"Si": -6.86, "Mg": -5.14}, "in_equilibrium_with": ["O₂ gas at 1000 K and 1 bar", "solid SiO₂ from the Materials Project", "solid Mg₂SiO₄ from the Materials Project"], "adds_to_formation_energy_eV": 3.43}, "capture_of_a_carrier": {"charge_before": 0, "captures": "hole", "zero_phonon_line_eV": 4.75, "relaxation_energy_eV": 1.74, "mean_phonon_energy_meV": 73, "huang_rhys_factor": 23.7, "classical_barrier_to_nonradiative_capture_eV": 1.31, "emission_peak_if_radiative_eV": 3.01, "emission_width_at_300_K_eV": 0.89}}, "ground_state": {"method": "r²SCAN", "program": "our DFT code", "energy_above_hull_meV_per_atom": 9, "magnetic_order": "none"}, "notes_on_the_results": {"notes": ["Aligned by the mean electrostatic potential, HSE06's valence-band top lies 0.88 eV below r²SCAN's, and its conduction-band bottom 0.20 eV above r²SCAN's, whose gap is 5.55 eV with the supercell's settings. Unless it is said below, a deep level stays put while those edges move, so its depth changes by that edge's shift.", "The formation energies and levels are from single points in our DFT code with r²SCAN, at the same k-point, on the structures that VASP relaxed: the perfect cell's and the defect's at charges of +2, +1 and 0. The elements' energies are our DFT code's too, as the chemical potentials are. The structures, the spins, the orbitals that decide which states count and the relaxation that follows a capture are VASP's. So are r²SCAN's own gap and band edges above, and the energy by which the perfect crystal traps a carrier, which therefore compares only roughly with the energies here.", "The level (+2/0) takes more than one electron at once, but there the charge +1 lies 0.09 eV higher, so near that a negative U isn't shown.", "At a charge of +2, it has 6 O at 1.82 to 1.91 Å, where Mg had 6 O at 2.04 to 2.15 Å. At a charge of 0, it has 3 O at 1.82 to 1.95 Å, where Mg had 6 O at 2.04 to 2.15 Å (of which 3 O are now 2.38 to 2.73 Å away), and lies 0.3 Å off the site.", "These energies put the crystal 2 meV per atom above its competing phases of other formulas, which is within the functional's error, so it is taken as level with them, which narrows the chemical potentials' range or fixes them.", "At a charge of 0 the defect can capture a hole from the valence-band top, which frees 4.75 eV. The atoms then move, by 2.5 amu^½ Å in mass-weighted distance, and give 1.74 eV to phonons, so the emission peaks at 3.01 eV. Of that relaxation, 0.46 eV is the correction for the cell's size, mostly for the ions' polarisation beyond it. The motion and its forces are only those within the cell. By the forces that set off that motion, the phonons' mean energy is 73 meV, and so the Huang–Rhys factor is 24. That makes the band 0.84 eV wide at half its height in the cold, and 0.89 eV at 300 K. The two states' parabolas cross 1.3 eV up, which is the classical barrier to capture without light. Any error in HSE06's gap passes into these energies. This capture is at the level (+1/0), 4.75 eV above the valence-band top and 1.89 eV below the conduction-band bottom. That isn't among the levels above, since the state at a charge of +1 misses being stable by 0.09 eV where it comes nearest. In that state, with one unpaired electron and 53% of the atoms' spin on one Si, it has 4 O at 1.73 to 1.93 Å, where Mg had 6 O at 2.04 to 2.15 Å (of which 2 O are now 2.57 Å away), and lies 0.3 Å off the site. Stiff modes rule the phonons' mean energy, so the Huang–Rhys factor is a lower bound. The hole is taken from its band's edge, though by this method it first traps itself in this crystal, by 0.91 eV, which would lower the zero-phonon line by as much. In our tests in GaN, this method's emission peaks were 0.15 to 0.9 eV too low.", "No run was made at a negative charge, since the search stops where PBEsol shows no level of the defect's own for more electrons, so such a state isn't ruled out.", "O₂ is taken as no richer than at 1000 K and 1 bar, and all else is at 0 K. With the Fermi level less than 2.63 eV above the valence-band top its energy is below zero, so it would form until it had pushed the Fermi level back.", "Only the nearest neighbours are listed, so longer bonds may be left out. HSE06 often makes so wide a gap too narrow, by a few tenths of an eV or, in the widest, by over 2 eV, so levels may lie further from one edge or both than is given, and one just inside the true gap may be missed. The edges' error also passes into the formation energies of charged states, and of those with a shallow or localised carrier.", "The remaining notes are on the crystal's structure and ground state.", "The crystal lies 9 meV per atom above another structure of this formula, a measured one (COD 1548551) in space group P2_1/c."]}, "run_times": {"this_property": ["Our DFT code, r²SCAN single point, 5 runs: from 9 s (20 atoms, 48 k-points) to 71 s (80 atoms, 1 k-point, spin-polarised, charged cell) on 4 vCPUs, summing to 2.5 min.", "Our DFT code, HSE06 single point with band energies (20 atoms, 36 k-points, bands at 1 k-point): 38 s on 16 vCPUs (AMD EPYC).", "Our DFT code, r²SCAN single point with band energies (20 atoms, 90 k-points, bands at 4 k-points): 12 s on 4 vCPUs (AMD EPYC).", "Our DFT code, r²SCAN DFPT Γ-point phonons, permittivity and Born charges with their ground state (20 atoms, 48 k-points, further k-points of its own for the field's response): 43 s on 16 vCPUs (AMD EPYC).", "pydefect, finite-size charge corrections, 11 runs: 2 to 4 s each on 4 vCPUs (AMD EPYC), summing to 31 s.", "Its runs, timed or not, include those on the perfect crystal, and any on an element, but not those behind its hull of competing phases."]}}